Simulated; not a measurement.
{"formula": "Bi2Se2S", "space_group": "Immm", "property": "refractive index and optical absorption", "method": {"name": "r²SCAN with spin–orbit coupling, by independent particles, with the shift that would give HSE06's gap without the coupling, and without excitons, local fields or phonons", "program": "dft"}, "notes": ["Optical spectrum by independent particles, in the DFT code with r²SCAN and spin–orbit coupling, on the structure that r²SCAN+rVV10 relaxed, without excitons, local fields or phonons. Each transition is smeared by 0.1 eV, which limits how well an onset is placed.", "The remaining notes are on the crystal's structure and ground state.", "Without spin–orbit coupling, the gap in r²SCAN+rVV10 of a compound of Pb, Bi or Po can be far wider than the real one, as it is in PbTe and Bi₂Te₃.", "With spin–orbit coupling a gap in r²SCAN+rVV10 is usually too narrow, so it needn't be nearer the real one than the gap without."], "caution": "Some of these results are doubtful; see the notes after them.", "structure": {"cell": {"a": 4.053, "b": 5.861, "c": 12.232}, "sites": [["Bi", "4i", 0, 0, 0.1607], ["Se", "4j", 0.5, 0, 0.3312], ["S", "2b", 0, 0.5, 0.5]], "relaxed_in": "r²SCAN+rVV10", "starting_structure": "a calculated one from the Open Quantum Materials Database"}, "values": {"refractive_index_at_589_nm": null, "onset_of_direct_absorption_at_1_per_μm_eV": null}, "ground_state": {"method": "r²SCAN+rVV10", "program": "dft", "energy_above_hull_meV_per_atom": 77, "magnetic_order": "none"}, "notes_on_the_results": {"notes": ["Since the unshifted direct gap with the coupling is so narrow, none of the figures in these notes is given as a value.", "Every transition is moved up by 0.21 eV, which without the coupling would make the least direct gap 0.85 eV, as in HSE06. The coupling narrows r²SCAN's least direct gap by 0.61 eV, to 0.03 eV, which the shift makes 0.24 eV. It narrows r²SCAN's band gap by 0.59 eV, and the same change turns the 0.80 eV in HSE06 into 0.20 eV.", "Averaged over polarisations, absorption reaches 1 per μm (10⁴ cm⁻¹) at 0.24 eV, which is 0.04 eV above the band gap of 0.20 eV, and 10 per μm at 0.24 eV. At 589 nm (2.10 eV) it is 75 per μm.", "All polarisations reach 1 per μm together, at 0.24 eV.", "Up to 7 eV, the mean ε₂, smoothed by 0.1 eV, has peaks of 21 at 1.1 eV and 32 at 2.1 eV.", "With the ions held, the mean permittivity is 68.20 in the static limit, for a long-wave index of 8.26 and a birefringence of 6.978. At 589 nm the mean refractive index is 4.69 (5.01 along a, 4.63 along b and 4.86 along c), with a birefringence of 0.377. That photon's energy lies above the direct gap, so the index there is the real part of a complex one, and can change fast with the wavelength. The mean index doesn't rise from 656 nm to 486, where it is 5.37 and 3.34, so it has no Abbe number.", "Sunlight (AM1.5G) offers 69.0 mA/cm² above the band gap of 0.20 eV, of which a film 500 nm thick on a mirror, with no reflection at its front, absorbs 69.0. With only the radiative loss of a perfect absorber with that gap, the film's efficiency would be 1.5%.", "Without the coupling, by the same functional and shift, absorption would reach 1 per μm at 0.85 eV, which is 0.05 eV above its band gap of 0.80 eV; the spread between polarisations would be 0.42 eV; at 589 nm the absorption would be 42 per μm and the index 5.23; the film's efficiency would be 24.6%.", "The shift exceeds the unshifted direct gap with the coupling, so the strength of the absorption near the edge is uncertain. With the coupling the unshifted direct gap is under 0.15 eV. In this sum one k-point at so narrow a gap stands for its whole cell of the mesh, or is missed, so the absorption near the edge and the permittivity can be out several times over.", "The remaining notes are on the crystal's structure and ground state.", "The crystal's relaxation began in space group Pnnm with 10 atoms in the primitive cell, and ended within 0.03 Å of the higher symmetry of space group Immm.", "The crystal lies 77 meV per atom above another structure of this formula, one built by analogy with a form of Bi₂Te₂S, in space group R-3m."], "on_the_method": {"known_error": "Our tests don't cover a spectrum that fails its checks."}}, "run_times": {"this_property": ["r²SCAN single point, 2 runs (5 atoms): 7 s (64 k-points) and 9 s (243 k-points) on 4 vCPUs (AMD EPYC).", "r²SCAN single point with band energies, 5 runs (5 atoms, 64 k-points): from 6 s (bands at 17 k-points) to 10 s (bands at 93 k-points) on 4 vCPUs (AMD EPYC), summing to 38 s.", "HSE06 single point with band energies (5 atoms, 135 k-points, bands at 11 k-points): 22 s on 16 vCPUs (AMD EPYC).", "r²SCAN+SOC single point with band energies (5 atoms, 64 k-points, with a search for the band edges over many further k-points): 12 s on 16 vCPUs (AMD EPYC).", "r²SCAN+SOC ground state and band symmetries (5 atoms, 6×6×6 k-mesh): 21 s on 16 vCPUs (AMD EPYC).", "r²SCAN+SOC single point with independent-particle optics (5 atoms, 384 k-points, 10,368-point k-mesh for the optics, 54 empty bands): 12 min on 32 vCPUs (AMD EPYC).", "r²SCAN single point with independent-particle optics (5 atoms, 384 k-points, 10,368-point k-mesh for the optics, 27 empty bands): 1.9 min on 16 vCPUs (AMD EPYC).", "r²SCAN single point with independent-particle optics (5 atoms, 128 k-points, 27 empty bands, k·p interpolation between the k-points): 2.0 min on 4 vCPUs (AMD EPYC).", "Together these used 7.3 vCPU-hours."]}}